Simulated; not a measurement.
{"formula": "PdSe2", "space_group": "P2_1/c", "property": "point defect", "of": {"defect": "Sb on Se's site"}, "method": {"name": "DD-RSH-CAM supercell at one k-point, with the atoms held where r²SCAN+rVV10 left them after a search in PBEsol, and corrected for its size", "program": "VASP 6.6.1, with our DFT code for the band gap and the permittivities, and pydefect 0.10.1 for the correction", "known_error": "Four deep acceptors' levels were 0.4 to 1.2 eV deeper than measured."}, "notes": ["Charges from +1 to −1 were calculated, in a supercell of 48 atoms whose images lie 10.1 Å apart. There, at one mean-value k-point, away from Γ, VASP relaxed nine defect structures with PBEsol, and then, with r²SCAN+rVV10, the best at each charge that the defect held. A relaxation stops, often at its first step in the second functional, once it is predicted to gain under 4 meV more in the first or 8 meV in the second, and that gain is counted. One that runs out of steps may have up to 50 meV left. The size correction (after Kumagai and Oba) uses a static permittivity of 9.0 to 18.1 by axis.", "VASP then ran DD-RSH-CAM on three of the defect's structures and on the perfect cell, with the atoms held. Those are the states that were stable in r²SCAN or might become so, and the hybrid hasn't tested any other charge. The valence-band top is the perfect cell's highest level, moved by r²SCAN's step from its k-point to the true top, and the gap of 1.1 eV is DD-RSH-CAM's by our DFT code. DD-RSH-CAM's share of exact exchange falls from 100% at short range to 7% at long range, which is the inverse of the crystal's electronic permittivity, and is half way between at 0.4 Å. Where a band edge is made of d levels whose shell isn't full, DD-RSH-CAM's gap can be far too wide: by 1 to 3 eV in the monoxides from MnO to NiO (Liu et al., 2020, J. Phys.: Condens. Matter 32, 015502). In our tests it is 0.7 eV too wide in TiO₂, whose shell is empty, and in LiCoO₂, whose cobalt has no moment, it is 6.5 eV where HSE06 gives 4.2.", "This method has missed carriers that trap themselves on low-spin Co in its oxides, so it may miss one on Pd here, and a level near a band edge may in truth be deeper.", "Only the nearest neighbours are listed, so longer bonds may be left out."], "caution": "Some of these results are doubtful; see the notes after them.", "structure": {"cell": {"a": 4.176, "b": 5.723, "c": 5.88, "beta": 110.62}, "sites": [["Pd", "2a", 0, 0, 0], ["Se", "4e", 0.191, 0.1098, 0.6658]], "relaxed_in": "r²SCAN+rVV10", "starting_structure": "a calculated one from the Alexandria database"}, "values": {"host_band_gap_eV": 1.07, "stable_charges": [0, -1], "further_charges_may_be_stable": true, "transition_levels": [{"charges": "0/-1", "above_valence_band_eV": null, "below_conduction_band_eV": null}]}, "ground_state": {"method": "r²SCAN+rVV10", "program": "our DFT code", "energy_above_hull_meV_per_atom": 10, "magnetic_order": "none"}, "notes_on_the_results": {"notes": ["A carrier that is widely spread in r²SCAN isn't shown to be localised in the hybrid. In so small a cell its exchange with itself and the size correction then make its level too deep, so that isn't settled. In our tests such acceptors came out 0.15 to 0.35 eV deeper than measured.", "A charge of +1 isn't counted, since its last carriers may belong to the host, and stay near the defect only in so small a cell. But it may be a real state of the defect.", "As the Fermi level rises through the gap, the defect's charge seems to go from +1 to 0, then −1. (+1/0) isn't settled, and came out 0.13 eV above the valence-band top and 0.94 eV below the conduction-band bottom. (0/−1) isn't settled, and came out 0.48 eV above the valence-band top and 0.59 eV below the conduction-band bottom.", "Counting from the valence-band top, the study from r²SCAN+rVV10's energies, in HSE06's gap of 1.0 eV, has (0/−1) at 0.11 eV. That puts (0/−1) 0.93 eV below HSE06's conduction-band bottom. Not all of that study's levels are settled.", "At a charge of −1, it has 3 Pd at 2.59 to 3.08 Å and 1 Se at 2.60 Å, where Se had 1 Se at 2.40 Å and 2 Pd at 2.45 Å. At a charge of 0, with one unpaired electron and 50% of the atoms' spin on one Sb and two Pd, it has 3 Pd at 2.54 to 2.88 Å and 1 Se at 2.58 Å, where Se had 1 Se at 2.40 Å and 2 Pd at 2.45 Å. At a charge of +1, it has 3 Pd at 2.52 to 2.80 Å and 1 Se at 2.55 Å, where Se had 1 Se at 2.40 Å and 2 Pd at 2.45 Å, and lies 0.3 Å off the site.", "The remaining notes are on the crystal's structure and ground state.", "The crystal lies 10 meV per atom above another structure of this formula, one built by analogy with a form of PtSe₂, in space group P-3m1.", "In r²SCAN+rVV10, a gap as narrow as this crystal's is often half the real one, or less."]}, "run_times": {"this_property": ["Our DFT code, r²SCAN DFPT permittivity and Born charges with their ground state (6 atoms, 320 k-points, further k-points of its own for the field's response): 47 s on 16 vCPUs (AMD EPYC).", "Our DFT code, RPA@r²SCAN dielectric matrix at one q-point with its ground state (6 atoms, 4 k-points, 1,181 empty bands, 150 eV screening cutoff): 15 s on 16 vCPUs (Intel Xeon).", "Our DFT code, DD-RSH-CAM single point (6 atoms, 126 k-points): 56 s on 16 vCPUs (Intel Xeon).", "Our DFT code, DD-RSH-CAM's screened stand-in single point with band energies (6 atoms, 126 k-points, bands at 8 k-points): 2.3 min on 16 vCPUs (Intel Xeon).", "Our DFT code, r²SCAN single point, 2 runs (6 atoms): 7 s (72 k-points) and 16 s (320 k-points) on 4 vCPUs (AMD EPYC).", "Our DFT code, r²SCAN single point with band energies (6 atoms, 162 k-points, bands at 277 k-points): 10 s on 16 vCPUs (AMD EPYC).", "Our DFT code, r²SCAN single point with band energies, 2 runs (6 atoms, 162 k-points): 10 s (bands at 15 k-points) and 12 s (bands at 44 k-points) on 4 vCPUs (AMD EPYC).", "Our DFT code, HSE06 single point with band energies (6 atoms, 126 k-points, bands at 8 k-points): 2.4 min on 16 vCPUs (Intel Xeon).", "Our DFT code, r²SCAN single point with band energies (6 atoms, 160 k-points, bands at 4 k-points): 16 s on 4 vCPUs (Intel Xeon).", "Our DFT code, r²SCAN DFPT Γ-point phonons, permittivity and Born charges with their ground state (6 atoms, 320 k-points, further k-points of its own for the field's response): 1.8 min on 16 vCPUs (Intel Xeon).", "pydefect, finite-size charge corrections, 10 runs: 1 to 3 s each on 4 vCPUs, summing to 26 s.", "Its runs, timed or not, include those on the perfect crystal, and the semilocal search for the defect's structures."]}}